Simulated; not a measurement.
{"material": "amorphous Ge₄₆As₁₁Se₃₁S₁₂", "nominal_atomic_percent": {"As": 11.0, "Ge": 46.0, "S": 12.0, "Se": 31.0}, "how_its_cells_were_made": "A learned potential (a NEP) cooled 6 melts of about 100 atoms (starting temperature 1200 K) at 0.7 K/ps, under 0.3 GPa, and another, PET-MAD, annealed them. VASP, in r²SCAN+rVV10 without spin, then relaxed each glass's atoms and volume at 0 K. The melts were cooled under a load, which was chosen to bring six trial glasses near their measured densities. So fast a quench leaves more disorder than a real glass has, and the composition may really crystallise or unmix.", "cell": "Number 3 of 6. One cell's values scatter about the glass's.", "atoms_in_the_cell": {"As": 10, "Ge": 45, "S": 12, "Se": 30}, "structure": {"method": "A learned potential's quench, last relaxed in r²SCAN+rVV10 by our DFT code.", "cubic_cell_side_angstrom": 13.521, "positions_angstrom": {"As": [[5.0, 4.31, 10.24], [5.09, 8.99, 1.53], [5.41, 4.68, 3.62], [3.83, 3.64, 12.28], [12.69, 2.98, 4.46], [13.45, 4.78, 12.42], [4.57, 1.45, 13.17], [7.03, 12.31, 0.84], [6.03, 0.39, 11.54], [9.95, 12.21, 9.45]], "Ge": [[13.3, 5.28, 4.93], [1.84, 10.6, 2.01], [2.53, 10.3, 4.49], [5.03, 4.77, 1.08], [12.15, 2.86, 9.69], [1.21, 11.06, 8.06], [11.64, 11.65, 5.07], [1.56, 3.12, 11.51], [9.51, 10.68, 11.32], [7.99, 7.18, 3.26], [2.71, 8.44, 0.97], [6.82, 9.89, 9.36], [3.7, 9.53, 11.27], [13.14, 10.35, 11.9], [9.95, 10.32, 7.83], [12.39, 3.47, 0.84], [10.88, 3.84, 7.65], [3.92, 2.7, 3.75], [7.23, 0.9, 2.13], [10.69, 7.08, 13.28], [8.63, 4.49, 8.63], [12.28, 1.01, 11.51], [6.88, 1.25, 6.24], [11.82, 9.82, 2.92], [6.94, 4.87, 11.67], [0.16, 1.34, 6.21], [4.6, 8.72, 3.95], [6.45, 2.74, 0.68], [9.79, 10.35, 1.5], [12.6, 13.29, 3.28], [5.65, 0.84, 4.07], [4.94, 11.47, 1.77], [4.67, 12.56, 8.62], [3.69, 6.45, 3.89], [9.28, 0.84, 5.19], [6.87, 3.76, 5.58], [0.28, 2.0, 2.32], [6.04, 2.15, 9.78], [13.11, 10.16, 6.42], [10.38, 3.02, 5.31], [2.2, 5.39, 5.54], [0.41, 7.11, 11.37], [0.71, 5.78, 8.96], [12.25, 12.26, 10.42], [11.78, 6.4, 3.12]], "S": [[10.78, 4.83, 1.77], [11.8, 9.07, 7.88], [8.23, 2.31, 9.11], [7.92, 3.06, 12.53], [11.75, 4.72, 10.93], [7.96, 11.15, 2.55], [6.78, 11.9, 8.3], [0.94, 13.31, 4.66], [8.45, 8.75, 8.35], [3.0, 12.2, 0.92], [2.17, 6.62, 2.21], [7.37, 10.07, 11.52]], "Se": [[12.59, 7.92, 1.37], [4.93, 12.09, 4.11], [1.34, 9.61, 10.02], [13.22, 11.59, 1.53], [1.03, 3.26, 9.09], [2.78, 7.22, 12.23], [6.82, 5.36, 7.37], [10.94, 1.86, 13.27], [12.3, 5.83, 7.21], [3.28, 11.51, 6.99], [11.27, 0.14, 6.53], [11.15, 8.87, 11.28], [2.56, 6.44, 7.64], [6.75, 8.57, 4.96], [2.79, 3.09, 5.85], [8.56, 6.05, 10.45], [10.24, 7.8, 4.3], [9.41, 10.88, 5.59], [8.8, 8.34, 0.71], [1.02, 0.98, 12.33], [4.09, 12.59, 10.88], [0.38, 13.11, 8.88], [9.56, 0.86, 2.74], [10.17, 11.94, 13.2], [6.31, 6.38, 13.34], [4.87, 8.6, 9.27], [4.57, 1.36, 8.03], [2.35, 3.27, 2.03], [8.8, 4.55, 4.37], [0.7, 8.61, 4.98]]}}, "density": {"method": "The volume that VASP's r²SCAN+rVV10 gave after the learned potential's quench.", "known_error": "It was about 4% under the measured density in 32 chalcogenide glasses and films.", "g_per_cm3": 4.55}, "thermal_conductivity": {"method": "Calculated by the harmonic theory of Allen and Feldman, in r²SCAN+rVV10 without spin, by our plane-wave PAW DFT code. That relaxed the cell's atoms again at its volume, to 0.003 eV/Å, and found its force constants by perturbation theory, at 300 eV and Γ. They were interpolated to 4×4×4 wavevectors, with the long-ranged forces of the Born charges. A mode's diffusivity sums its couplings to the others by the heat flux, and we gave that sum's delta function a Gaussian's standard deviation of 0.5 meV, which is four spacings of the lower half of the modes. The modes have Bose–Einstein statistics, and the structure is frozen at every temperature. Anharmonicity, the long free paths of sound waves, any electrons' heat and a film's interfaces are left out.", "known_error": "It usually reads low, and it failed its check on changes. For about 35 chalcogenide glasses and films at room temperature, it gave a median of about 0.75 of the measured value, and 0.6 to 1.15 for eight in ten. Most bulk selenides read about 0.7, as did Ge₂Sb₂Te₅, the best-measured film, while one laboratory's films and two Te-rich glasses mostly read high. It followed the changes among bulk Ge–Ga–Se glasses, but among like tellurides it did worse than assuming none. Other temperatures are unchecked, and many such glasses soften or crystallise below 600 K.", "at_300_k_w_per_m_k": 0.225, "along_x_y_and_z_at_300_k_w_per_m_k": [0.239, 0.212, 0.223], "by_temperature_w_per_m_k": {"100 K": 0.196, "150 K": 0.212, "200 K": 0.219, "250 K": 0.223, "300 K": 0.225, "400 K": 0.227, "500 K": 0.228, "600 K": 0.228}}, "dielectric_response": {"method": "Perturbation theory in r²SCAN+rVV10 by our DFT code, on one shifted k-point, with the ions' part from the harmonic modes at Γ. One soft mode can dominate that part in a cell.", "known_error": "These weren't checked against measurements, and defect levels in a quenched cell's gap can inflate them. In 99 chalcogenide cells the electronic constant was a median 6% above that of a method in VASP, and the static one 9%. In this cell, the program warned that the k-points may be too few for this response.", "electronic_dielectric_constant": 13.2, "static_dielectric_constant": 20.3, "mean_born_charges_e": {"As": -0.44, "Ge": 1.92, "S": -1.92, "Se": -1.96}}, "run_times": ["r²SCAN+rVV10 relaxation, perturbation theory with a field and Allen–Feldman sums in our DFT code (97 atoms): 702 s on 16 vCPUs (AMD EPYC)."]}